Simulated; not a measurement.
{"formula": "La3NS3", "space_group": "Pnma", "property": "surface energy and band edges", "of": {"face": "(0 0 1)", "termination": "half a plane of S, with S at 1.43 Å beneath it as cut"}, "method": {"name": "r²SCAN on a slab, with HSE06 for the band edges that are marked so", "program": "dft", "known_error": "In our tests on ten faces, ionisation energies were on average 0.4 eV off in HSE06 and 0.8 in r²SCAN, and up to 1.1 and 1.7 too low (MgO), and seven faces' affinities 0.3 and 0.4 eV off on average, and up to 0.9 and 1.2; the surface energy is untested."}, "notes": ["Those differ slightly, which adds to the error of any difference between the runs, and can by itself fail a check.", "The band edges are the crystal's own, and leave out the face's states in the gap.", "The cut leaves half of one plane on each side, and a face that ends in a whole plane can have very different values.", "The slab is bare and stoichiometric. A learned potential (PET-OMat) chose its cut and starting positions, from which r²SCAN relaxed it, with its middle held. A reconstruction may have been missed.", "The remaining notes are on the crystal's structure and ground state.", "The gap in r²SCAN is typically 20 to 30% too narrow, by our tests."], "values": {"surface_energy_J_per_m2": 0.51, "ionisation_energy_eV": 5.57, "electron_affinity_eV": 3.91, "ionisation_energy_hse06_eV": 5.96, "electron_affinity_hse06_eV": 3.8, "gap_at_face_eV": 1.37, "filled_surface_states_above_valence_top_eV": 0.29, "tensile_surface_stress_averaged_over_directions_N_per_m": -0.3, "outer_atoms_move_out_from_slab_middle_A": {"S": -0.17}}, "structure": {"cell": {"a": 12.317, "b": 4.165, "c": 13.268}, "sites": [["La", "4c", 0.0364, 0.25, 0.1522], ["La", "4c", 0.0913, 0.25, 0.626], ["La", "4c", 0.226, 0.25, 0.8693], ["N", "4c", 0.0525, 0.25, 0.7978], ["S", "4c", 0.0751, 0.25, 0.3925], ["S", "4c", 0.2681, 0.25, 0.203], ["S", "4c", 0.3579, 0.25, 0.5003]], "relaxed_in": "r²SCAN", "starting_structure": "a calculated one from the Materials Project", "slab": {"atoms": 56, "thickness_A": 26.5, "surface_cell": {"a": 4.17, "b": 12.32, "gamma": 90.0}}}, "ground_state": {"method": "r²SCAN", "program": "dft", "energy_above_hull_meV_per_atom": 0, "magnetic_order": "none"}, "notes_on_the_results": {"notes": ["The cut breaks 11.7 La–S (3.10 to 3.18 Å) bonds per nm², besides 3.9 La–S (3.68 Å) contacts, for the two new faces together."]}, "run_times": {"this_property": ["The learned potential PET-OMat, first guess at the structure, which DFT may not use (28 atoms): 14 s on 4 vCPUs (AMD EPYC).", "The learned potential PET-OMat, screening and relaxations of candidate slabs, 3 runs (at most 128 atoms): from 41 s (1 face) to 12 min (15 faces) on 16 vCPUs, summing to 15 min.", "r²SCAN relaxation in a fixed cell, 6 runs (cell with vacuum): from 32 s (28 atoms, 8 k-points, 5 steps) to 68 s (56 atoms, 8 k-points, 5 steps) on 16 vCPUs (AMD EPYC), summing to 5.2 min.", "r²SCAN single point, 7 runs (28 atoms): from 17 s (3 k-points, cell with vacuum) to 85 s (10 k-points, cell with vacuum) on 4 vCPUs (AMD EPYC), summing to 5.1 min.", "r²SCAN single point, 5 runs (cell with vacuum): from 22 s (56 atoms, 10 k-points) to 57 s (84 atoms, 10 k-points) on 16 vCPUs (AMD EPYC), summing to 2.9 min.", "r²SCAN single point with band energies, 3 runs (10 k-points, cell with vacuum): from 45 s (56 atoms, bands at 21 k-points) to 1.9 min (84 atoms, bands at 15 k-points) on 16 vCPUs (AMD EPYC), summing to 4.4 min.", "r²SCAN single point with band energies, 2 runs (28 atoms, bands at 1 k-point): 40 s (12 k-points) and 56 s (24 k-points) on 4 vCPUs (AMD EPYC).", "HSE06 single point (28 atoms, 12 k-points): 24 s on 32 vCPUs (AMD EPYC).", "HSE06 single point, 3 runs (3 k-points, cell with vacuum): from 2.8 min (28 atoms) to 46 min (56 atoms) on 16 vCPUs (AMD EPYC), summing to 52 min.", "Together these used 22 vCPU-hours.", "These runs were for 3 cuts of its faces together."]}}